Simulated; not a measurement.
{"formula": "La6GeAs3S2", "space_group": "C2/m", "property": "optical response and colour of a metal", "method": {"name": "r²SCAN+rVV10", "program": "dft", "known_error": "In our tests on 21 metals, its reflectance near 633 nm missed the measured one by 4 percentage points in the median, but by 19 to 28 in copper, TiN and AuAl₂, and in an earlier test by 38 in VN."}, "notes": ["The spectrum is that of independent particles, without local fields or spin–orbit coupling. The free electrons' damping isn't calculated, but taken as 0.1 eV. The transitions between bands are smeared by 0.1 eV, and their lifetimes, which would smooth peaks and dips, are left out.", "A reflectance is a flat surface's at normal incidence, and the colour is that of its mirror reflection in daylight. They and ε are means over polarisations. The film is free-standing and has that mean ε, and the sunlight is AM1.5G. The sphere is far smaller than the wavelength, and a value for a range is a mean over photon energy. The dip is the lowest clear local minimum from 390 to 750 nm, and its place is only rough.", "r²SCAN+rVV10 misplaces the f levels of La, so the transitions from or to them are unreliable.", "The lowest plasmon is taken as the first energy at which ε₁ rises through zero with an ε₂ under 2, or under 5 if that zero is sharp. The strongest peak of energy loss can lie far higher. Over 8 eV ε₁ often grazes zero, so the plasmon can be many eV wide, and another zero could have counted. Its energy hasn't been tested against measurement."], "structure": {"cell": {"a": 18.771, "b": 4.316, "c": 8.618, "beta": 103.23}, "sites": [["La", "4i", 0.1659, 0, 0.082], ["La", "4i", 0.166, 0, 0.5832], ["La", "4i", 0.4991, 0, 0.7504], ["Ge", "2a", 0, 0, 0], ["As", "2c", 0, 0, 0.5], ["As", "4i", 0.3319, 0, 0.1699], ["S", "4i", 0.331, 0, 0.6626]], "relaxed_in": "r²SCAN+rVV10", "starting_structure": "a calculated one from the Alexandria database"}, "values": {"unscreened_plasma_energy_of_free_electrons_eV": 2.65, "least_unscreened_plasma_energy_over_polarisations_eV": 2.52, "polarisation_of_plasmon_and_onset": "none, as they are those of the mean ε", "lowest_plasmon_eV": 11.03, "interband_onset_eV": null, "reflectance_percent": {"450 nm": 31, "550 nm": 29, "633 nm": 28, "650 nm": 27}, "permittivity_at_633_nm": {"ε1": 6.7, "ε2": 5.7}, "dip_in_reflectance": {"wavelength_nm": 690, "reflectance_percent": 26}, "interband_ε2": {"0.5 eV": 8.6, "0.75 eV": 6.6, "1 eV": 8.6, "1.25 eV": 7.9, "1.5 eV": 6.3, "2 eV": 5.7, "3 eV": 7.3, "5 eV": 7.3}, "colour_CIELAB": {"L*": 61, "a*": -1, "b*": -3, "C*": 3}, "sunlight_absorbed_by_an_opaque_piece_percent": 68, "daylight_through_a_10_nm_film_percent": 52, "width_of_hyperbolic_range_eV": 0.0, "absorption_of_a_small_sphere_in_water_um2_per_um3": {"400 to 700 nm": 12, "700 to 1350 nm": 8.7}, "mean_interband_ε2_from_800_to_2500_nm": 7.5}, "ground_state": {"method": "r²SCAN+rVV10", "program": "dft", "energy_above_hull_meV_per_atom": 15, "magnetic_order": "none"}, "notes_on_the_results": {"notes": ["The free electrons' plasma energy is 2.65 eV (2.8 along b, 2.7 nearly perpendicular to the ab plane and 2.5 at 10° from a). The mean ε₁ first rises through zero at 0.74 eV, but with an ε₂ of 8.2 that is too damped to count as a plasmon. The lowest zero that is sharp, or has little loss, is the plasmon at 11.03 eV.", "Up to 8 eV, the mean ε₂ of the transitions between bands has local peaks of 8.8 at 1.1 eV and 8.9 at 4.2 eV. It is already over 1 at 0.3 eV, the lowest energy that is looked at, so no onset is given. A clear window, in which it stays under 1 just above the plasmon, is looked for only where the plasmon lies under 5 eV.", "At 633 nm, depending on the polarisation, the reflectance runs from 25 to 29%, a contrast of 4 points.", "Between 0.5 and 5 eV, a small sphere of it in water absorbs with its most prominent peak at 0.70 eV, where its cross-section for each volume is 9.2 μm² per μm³ and ε is −2.7 + 6.2i for the polarisation that absorbs most. By 5 eV that cross-section has risen further, to 43. The sphere's plasmon needs ε₁ near −3.5 and a small ε₂.", "From 6.29 eV to 6.54 eV, ε₁ is negative for one polarisation and positive for another. But to count as hyperbolic it has to be larger in size than ε₂ in both, and no such range is 0.05 eV wide. Within that stretch it comes nearest at 6.42 eV, where ε is −0.47 + 7.4i at 36° from a and 0.53 + 8.2i along b."]}, "run_times": {"this_property": ["r²SCAN+rVV10 single point with independent-particle optics (12 atoms, 200 k-points, 100-point k-mesh for the optics, 235 bands, k·p interpolation between the k-points): 1.9 min on 16 vCPUs (AMD EPYC)."]}}